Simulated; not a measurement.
{"formula": "Sc2Rh4ZnIn", "space_group": "P4/mmm", "property": "optical response and colour of a metal", "method": {"name": "r²SCAN", "program": "dft", "known_error": "In our tests on 21 metals, its reflectance near 633 nm missed the measured one by 4 percentage points in the median, but by 19 to 28 in copper, TiN and AuAl₂, and in an earlier test by 38 in VN."}, "notes": ["The spectrum is that of independent particles, without local fields or spin–orbit coupling. The free electrons' damping isn't calculated, but taken as 0.1 eV. The transitions between bands are smeared by 0.1 eV, and their lifetimes, which would smooth peaks and dips, are left out.", "A reflectance is a flat surface's at normal incidence, and the colour is that of its mirror reflection in daylight. They and ε are means over polarisations. The film is free-standing and has that mean ε, and the sunlight is AM1.5G. The sphere is far smaller than the wavelength, and a value for a range is a mean over photon energy. The dip is the lowest clear local minimum from 390 to 750 nm, and its place is only rough.", "The lowest plasmon is taken as the first energy at which ε₁ rises through zero with an ε₂ under 2, or under 5 if that zero is sharp. The strongest peak of energy loss can lie far higher. Over 8 eV ε₁ often grazes zero, so the plasmon can be many eV wide, and another zero could have counted. Its energy hasn't been tested against measurement."], "values": {"unscreened_plasma_energy_of_free_electrons_eV": 4.31, "polarisation_of_plasmon_and_onset": "none, as they are those of the mean ε", "lowest_plasmon_eV": 13.15, "interband_onset_eV": null, "reflectance_percent": {"450 nm": 43, "550 nm": 42, "633 nm": 58, "650 nm": 58}, "permittivity_at_633_nm": {"ε1": -5.1, "ε2": 16}, "dip_in_reflectance": {"wavelength_nm": 530, "reflectance_percent": 41}, "interband_ε2": {"0.5 eV": 59, "0.75 eV": 30, "1 eV": 33, "1.25 eV": 36, "1.5 eV": 27, "2 eV": 15, "3 eV": 11, "5 eV": 11}, "plasmonic_quality_−ε1/ε2_at_633_nm": 0.31, "colour_CIELAB": {"L*": 74, "a*": 9, "b*": 4, "C*": 10}, "sunlight_absorbed_by_an_opaque_piece_percent": 44, "daylight_through_a_10_nm_film_percent": 34, "width_of_hyperbolic_range_eV": 0.0, "absorption_of_a_small_sphere_in_water_um2_per_um3": {"400 to 700 nm": 17, "700 to 1350 nm": 4.9}, "mean_interband_ε2_from_800_to_2500_nm": 35}, "structure": {"cell": {"a": 4.45, "c": 6.292}, "sites": [["Sc", "1a", 0, 0, 0], ["Sc", "1d", 0.5, 0.5, 0.5], ["Rh", "4i", 0, 0.5, 0.2577], ["Zn", "1b", 0, 0, 0.5], ["In", "1c", 0.5, 0.5, 0]], "relaxed_in": "r²SCAN", "starting_structure": "a calculated one from the Open Quantum Materials Database"}, "ground_state": {"method": "r²SCAN", "program": "dft", "energy_above_hull_meV_per_atom": 5, "magnetic_order": "none"}, "notes_on_the_results": {"notes": ["The mean ε₁ first rises through zero at 0.87 eV, but with an ε₂ of 32 that is too damped to count as a plasmon. The lowest zero that is sharp, or has little loss, is the plasmon at 13.15 eV.", "Up to 8 eV, the mean ε₂ of the transitions between bands has local peaks of 61 at 0.5 eV, 37 at 1.2 eV, 17 at 3.8 eV and 16 at 4.6 eV. It is already over 1 at 0.3 eV, the lowest energy that is looked at, so no onset is given. A clear window, in which it stays under 1 just above the plasmon, is looked for only where the plasmon lies under 5 eV.", "Between 0.5 and 5 eV, a small sphere of it in water absorbs with its most prominent peak at 4.24 eV, where its cross-section for each volume is 36 μm² per μm³ and ε is −0.31 + 12i for the polarisation that absorbs most. By 5 eV that cross-section has risen further, to 49. The sphere's plasmon needs ε₁ near −3.5 and a small ε₂."]}, "run_times": {"this_property": ["r²SCAN single point with independent-particle optics (8 atoms, 490 k-points, 245-point k-mesh for the optics, 127 bands, k·p interpolation between the k-points): 62 s on 4 vCPUs (AMD EPYC)."]}}